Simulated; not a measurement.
{"formula": "Sr2LuBiO6", "space_group": "P2_1/c", "property": "large polarons", "method": {"name": "r²SCAN, by Fröhlich's model and Feynman's solution of it, from the band masses, the Born charges and the vibrations at Γ", "program": "dft", "known_error": "In our tests on six simple semiconductors and halides, the electrons' coupling lay within 20% of the value that follows from measurements in five (listed by Devreese, arXiv:cond-mat/0004497) and was half of it in CuCl (whose measured phonon we took from memory), and holes, edges of d or f bands and compounds of Pb, Bi or Po weren't tested."}, "notes": ["Spin–orbit coupling is left out. Where an edge is made of the levels of Bi, other than s levels, it can change that carrier's mass severalfold, and the other values change with the mass.", "Masses are in electron masses, at the polar phonons' energy from each band edge, and α is the Fröhlich coupling. The model leaves out short-range forces, which can trap a carrier whatever its α.", "Here k is in the reciprocal vectors of the cell that is given.", "The remaining notes are on the crystal's structure and ground state.", "The gap in r²SCAN is typically 20 to 30% too narrow, by our tests.", "With spin–orbit coupling a gap in r²SCAN is usually too narrow, so it needn't be nearer the real one than the gap without."], "structure": {"cell": {"a": 5.859, "b": 5.949, "c": 10.175, "beta": 125.07}, "sites": [["Sr", "4e", 0.26, 0.0401, 0.7501], ["Lu", "2a", 0, 0, 0], ["Bi", "2d", 0.5, 0, 0.5], ["O", "4e", 0.1695, 0.027, 0.2556], ["O", "4e", 0.2592, 0.7047, 0.045], ["O", "4e", 0.3442, 0.2144, 0.0464]], "relaxed_in": "r²SCAN", "starting_structure": "a calculated one from the Materials Project"}, "values": {"electron_frohlich_coupling": 2.02, "electron_polaron_binding_meV": 114, "electron_polaron_mass_m_e": 0.79, "hole_frohlich_coupling": 4.02, "hole_polaron_binding_meV": 236, "hole_polaron_mass_m_e": null, "mean_longitudinal_polar_phonon_meV": 55}, "ground_state": {"method": "r²SCAN", "program": "dft", "energy_above_hull_meV_per_atom": 0, "magnetic_order": "none"}, "notes_on_the_results": {"notes": ["ε∞ is 4.38 and ε₀ is 18.4, and 1/ε∞ − 1/ε₀, as a mean over directions, is 0.174. The longitudinal polar modes that screen most lie between 25 and 79 meV. One mean stands for them only roughly.", "Electrons, at Γ: the conductivity mass is 0.53, and α uses ⟨√m⟩² = 0.52, over 2 bands. Summed over the polar modes, α is 2.02, and with a mean phonon of 55 meV the length √(ħ/2mω) is 11.5 Å. The polaron is bound by 114 meV, and its mass is 0.79. The bands' mixing, which is left out, would make the polaron heavier. Another valley at a point near k = (0.5, 0.5, −0.5), 0.11 eV further from the gap, is left out.", "Holes, at the zone-boundary point k = (0.5, 0, 0): the conductivity mass is 2.1, and α uses ⟨√m⟩² = 2.1, over 3 bands. Summed over the polar modes, α is 4.02, and with a mean phonon of 55 meV the length √(ħ/2mω) is 5.8 Å. The polaron is bound by 236 meV, and its mass is 5.6. The bands' mixing, which is left out, would make the polaron heavier. By direction and band, the masses run from about 0.72 to 10 or more, so one mass stands for them only roughly. So heavy a carrier, with so short a length, may really be a small polaron, which this model doesn't describe. The conductivity mass and the polaron's mass are unsure, since they depend on how the band is interpolated and averaged between the calculated directions. The band is no ellipsoid, and by a rough estimate its warping could change the polaron's mass by over a fifth. So the polaron's mass counts as no value. Another valley at the zone-boundary point k = (0, 0.5, 0.5), 0.06 eV further from the gap, is left out.", "Each band within 0.12 eV of an edge is calculated out to 0.4 Å⁻¹ from it, and interpolated smoothly between the calculated directions. The conductivity mass is from the carriers' mean squared speed in those bands, by Boltzmann's weights. Their kT is set to two fifths of the phonons' energy, so that a parabolic band's current would be carried at that energy.", "For the coupling and the range of masses, a band is taken as a parabola in each direction, which understates α and the polaron's mass where it flattens further out. Where it doesn't reach the phonons' energy, the parabola is fitted where it comes nearest to that, and is rough. In the coupling, a split-off band counts by its Boltzmann factor at 300 K, or is left out if it's over 0.04 eV away and flat in some direction. A polaron's mass is the conductivity mass times the factor that Feynman's whole solution gives for the ellipsoid that best fits its band."]}, "run_times": {"this_property": ["r²SCAN DFPT Γ-point phonons, permittivity and Born charges with their ground state (20 atoms, 60 k-points, further k-points of its own for the field's response): 8.1 min on 4 vCPUs (Intel Xeon Platinum 8375C).", "r²SCAN single point with band energies, 2 runs (20 atoms, 36 k-points, bands at 105 k-points): 20 s each on 16 vCPUs (Intel Xeon).", "r²SCAN single point with band energies, 6 runs (20 atoms, 36 k-points): from 16 s (bands at 15 k-points) to 25 s (bands at 20 k-points) on 4 vCPUs (Intel Xeon), summing to 2.3 min.", "Together these used 52 vCPU-minutes."]}}